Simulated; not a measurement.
{"formula": "LaAl4", "space_group": "I4/mmm", "property": "surface energy and work function", "of": {"face": "(1 1 2)", "termination": "Al, with LaAl2 at 0.62 Å beneath it as cut"}, "method": {"name": "r²SCAN on a slab", "program": "dft", "known_error": "In our r²SCAN tests, work functions were 0.2 eV too low on average and up to 0.7 (37 faces of 16 crystals), and five elements' mean surface energies within 21% of measurement; compounds' are untested."}, "notes": ["The surface stress is rough: in our test on one face of a metal, it went from 0.8 to 1.9 N/m with the mesh and the thickness.", "The cut breaks 20.4 La–Al (3.34 to 3.54 Å) and 15.3 Al–Al (2.65 to 3.09 Å) bonds per nm², for the two new faces together.", "The slab is bare and stoichiometric. A learned potential (PET-OMat) chose its cut and starting positions, from which r²SCAN relaxed it. A reconstruction may have been missed, and no other thickness was tried."], "values": {"surface_energy_J_per_m2": 0.77, "work_function_eV": 3.95, "tensile_surface_stress_averaged_over_directions_N_per_m": 2.3, "outer_atoms_move_out_from_slab_middle_A": {"Al": 0.08}}, "structure": {"cell": {"a": 4.366, "c": 11.133}, "sites": [["La", "2a", 0, 0, 0], ["Al", "4d", 0, 0.5, 0.25], ["Al", "4e", 0, 0, 0.3846]], "relaxed_in": "r²SCAN", "starting_structure": "a calculated one from the Materials Project", "slab": {"atoms": 30, "thickness_A": 16.2, "surface_cell": {"a": 6.17, "b": 6.37, "gamma": 90.0}}}, "ground_state": {"method": "r²SCAN", "program": "dft", "energy_above_hull_meV_per_atom": 5, "magnetic_order": "none"}, "notes_on_the_results": {"notes": ["The remaining notes are on the crystal's structure and ground state.", "The crystal's relaxation began in space group Imm2 with 15 atoms in the primitive cell, and ended within 0.03 Å of the higher symmetry of space group I4/mmm."]}, "run_times": {"this_property": ["The learned potential PET-OMat, first guess at the structure, which DFT may not use (5 atoms): 8 s on 4 vCPUs (AMD EPYC).", "The learned potential PET-OMat, screening and relaxations of candidate slabs, 3 runs (at most 112 atoms): from 33 s (1 face) to 2.7 min (12 faces) on 16 vCPUs (AMD EPYC), summing to 4.3 min.", "r²SCAN relaxation in a fixed cell, 4 runs (cell with vacuum): from 29 s (30 atoms, 45 k-points, 4 steps) to 47 s (40 atoms, 36 k-points, 5 steps) on 16 vCPUs (AMD EPYC), summing to 2.3 min.", "r²SCAN single point, 6 runs: from 15 s (10 atoms, 1,040 k-points) to 41 s (40 atoms, 65 k-points, cell with vacuum) on 16 vCPUs (AMD EPYC), summing to 2.5 min.", "r²SCAN single point, 2 runs (5 atoms): 31 s (2,704 k-points) and 43 s (2,025 k-points) on 4 vCPUs (AMD EPYC).", "Together these used 2.5 vCPU-hours.", "These runs were for 4 cuts of its faces together."]}}